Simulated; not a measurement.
{"formula": "AgHg2AlS4", "space_group": "I-42m", "property": "point defect", "of": {"defect": "Nd on Hg's site"}, "method": {"name": "HSE06 supercell at one k-point, with the atoms held where r²SCAN left them after a search in PBEsol, and corrected for its size, with the 4f electrons of Nd held in the core, as many as Nd³⁺ has", "program": "VASP 6.6.1, with our DFT code for the band gap and the permittivities, and pydefect 0.10.1 for the correction", "known_error": "This sort of defect wasn't checked systematically, but donors' levels deeper than 0.1 eV were 0.3 eV from measured ones on average, and anion vacancies' 0.5 eV; any level at which the 4f shell of Nd gains or loses an electron is missing, and so is any charge that needs one."}, "notes": ["Charges from +1 to −1 were calculated, in a supercell of 48 atoms whose images lie 10.8 Å apart. There, at one mean-value k-point, away from Γ, VASP relaxed eight defect structures with PBEsol, and then, with r²SCAN, the best at each charge that the defect held. A relaxation stops, often at its first step in the second functional, once it is predicted to gain under 4 meV more in the first or 8 meV in the second, and that gain is counted. One that runs out of steps may have up to 50 meV left. The size correction (after Kumagai and Oba) uses a static permittivity of 12.3 to 17.8 by axis.", "Only the nearest neighbours are listed, so longer bonds may be left out.", "A shallow level's depth isn't the hybrid's own, since the model takes its mass and permittivity from the study in r²SCAN.", "The remaining notes are on the crystal's structure and ground state.", "r²SCAN puts Cu's and Ag's filled d levels too high, so such a compound's gap is typically 0.6 to 1.1 eV too narrow, and can close."], "caution": "Some of these results are doubtful; see the notes after them.", "values": {"host_band_gap_eV": 1.57, "stable_charges": [1, 0], "transition_levels": [{"charges": "+1/0", "above_valence_band_eV": 1.57, "below_conduction_band_eV": 0.0, "kind": "shallow donor"}]}, "structure": {"cell": {"a": 5.837, "c": 11.056}, "sites": [["Ag", "2a", 0, 0, 0], ["Hg", "4d", 0, 0.5, 0.25], ["Al", "2b", 0, 0, 0.5], ["S", "8i", 0.2283, 0.2283, 0.3865]], "relaxed_in": "r²SCAN", "starting_structure": "a calculated one, made by putting other elements into a structure from the Materials Project or the Crystallography Open Database and relaxing it with the learned potential PET-OMat"}, "ground_state": {"method": "r²SCAN", "program": "our DFT code", "energy_above_hull_meV_per_atom": 22, "magnetic_order": "none"}, "notes_on_the_results": {"notes": ["VASP then ran HSE06 on two of the defect's structures and on the perfect cell, with the atoms held. Those are the states that were stable in r²SCAN or might become so, and the hybrid hasn't tested any other charge. The valence-band top is the perfect cell's highest level, moved by r²SCAN's step from its k-point to the true top, and the gap of 1.6 eV is HSE06's by our DFT code. These values leave out spin–orbit coupling, which narrows the ground state's gap by 0.03 eV.", "As the Fermi level rises through the gap, the defect's charge goes from +1 to 0. (+1/0) is shallow: no deeper state of its electron was found, and a hydrogen-like model with a calculated band mass of 0.16 free-electron masses binds it by under 0.01 eV. No negative state was found to be stable in the gap.", "Counting from the valence-band top, the study from r²SCAN's energies, in the same gap, has (+1/0) shallow, under 0.01 eV from the conduction-band bottom by a hydrogen-like model.", "At a charge of +1, it has 4 S at 2.70 Å, where Hg had 4 S at 2.56 Å.", "In HSE06 some of the charge is in a band at a charge of 0, so that state is left out.", "The 4f electrons of Nd are held in the core, so any band edge, level or trapping that they would bring is left out. At a charge of −1 the extra electrons spread widely from each of the search's usual starting structures that settled in PBEsol, whose conduction band lies too low. So three distorted starting structures were relaxed again at a k-point where that band lies 0.63 eV higher. None gave a settled structure with those electrons localised in the gap. A DX centre isn't ruled out.", "These further numbers aren't settled. A state at a charge of 0 isn't counted, since some of the charge is in a band. If it is counted, then by HSE06's own states, at +1 and 0, (+1/0) lies 0.79 eV inside the conduction band. The energy of so spread an electron depends on the cell. At its one k-point, the perfect crystal's lowest empty level lies 0.98 eV above the conduction-band bottom, and the electron gains up to 0.12 eV by exchange with itself."]}, "run_times": {"this_property": ["Our DFT code, HSE06 single point with band energies (8 atoms, 75 k-points, bands at 2 k-points): 39 s on 16 vCPUs (AMD EPYC).", "Our DFT code, r²SCAN single point with band energies (8 atoms, 5×5×5 k-mesh, bands at 4 k-points): 10 s on 4 vCPUs (AMD EPYC).", "Our DFT code, r²SCAN DFPT Γ-point phonons, permittivity and Born charges with their ground state (8 atoms, 147 k-points, 8×8×8 k-mesh for the density and further k-points of its own for the field's response): 38 s on 16 vCPUs (AMD EPYC).", "Our DFT code, r²SCAN DFPT Γ-point phonons with their ground state (8 atoms, 432 k-points): 45 s on 16 vCPUs (AMD EPYC).", "pydefect, finite-size charge corrections, 8 runs: 2 s each on 4 vCPUs (Intel Xeon), summing to 16 s.", "Its runs, timed or not, include those on the perfect crystal, and the semilocal search for the defect's structures."]}}